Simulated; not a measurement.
{"formula": "V4SiSe4S4", "space_group": "F-43m", "property": "band gap", "method": {"name": "HSE06, without phonons or spin–orbit coupling", "program": "dft", "known_error": "In our tests on 44 magnetic insulators of 3d metals, HSE06 missed the measured gap, mostly an edge of absorption, by 0.7 eV on average, and was usually too wide."}, "notes": ["Whether the gap is direct is judged in the zone of the magnetic cell, which is twice as large as the crystal's primitive cell and folds its bands.", "HSE06 can open a false gap in a magnetic chalcogenide, pnictide or intermetallic compound of V, Cr, Fe, Co or Ni that is really a metal, or make a real gap far too wide: in one of our tests three times the measured one.", "The remaining notes are on the crystal's structure and ground state.", "r²SCAN can choose the wrong magnetic order, or give one to a crystal that really has none."], "caution": "Some of these results are doubtful; see the notes after them.", "structure": {"cell": {"a": 10.074}, "sites": [["V", "16e", 0.3971, 0.3971, 0.3971], ["Si", "4a", 0, 0, 0], ["Se", "16e", 0.1323, 0.1323, 0.1323], ["S", "16e", 0.6234, 0.6234, 0.6234]], "relaxed_in": "r²SCAN", "starting_structure": "a calculated one, made by putting other elements into a structure from the Materials Project or the Crystallography Open Database and relaxing it with the learned potential PET-OMat"}, "values": {"band_gap_eV": 1.42, "gap_type": "indirect", "least_direct_gap_eV": 1.48}, "ground_state": {"method": "r²SCAN", "program": "dft", "energy_above_hull_meV_per_atom": 25, "band_gap_eV": 0.28, "magnetic_order": "antiferromagnetic", "kind_of_order_is_decided_in_this_method": false}, "notes_on_the_results": {"notes": ["HSE06's state is the lower of two that were found with the d or f orbitals filled differently, by 16 meV per atom.", "The remaining notes are on the crystal's structure and ground state.", "The magnetic order is undecided, since the states that were compared may fill their orbitals differently.", "In its magnetic order, a distortion strains the crystal by up to 0.9% and shifts atoms by up to 0.02 Å, which is averaged out in the structure that is given.", "Calculated moments can open a gap as narrow as this crystal's in one that is really a metal, as r²SCAN's do in TaSe₂, though a real gap may also be wider."]}, "run_times": {"this_property": ["HSE06 single point with band energies (26 atoms, 18 k-points, bands at 6 k-points, spin-polarised): 3.5 min on 16 vCPUs (Intel Xeon).", "PBEsol+U single point, 3 runs (26 atoms, 4 k-points, spin-polarised): 13 to 72 s each on 4 vCPUs, summing to 1.9 min.", "PBEsol+U search for the lowest filling of the orbitals (26 atoms, 4 k-points, spin-polarised, light settings): 5.5 min on 4 vCPUs (Intel Xeon 6975P-C).", "PBEsol+U single point (26 atoms, 4 k-points, spin-polarised): 19 s on 4 vCPUs (Intel Xeon 6975P-C).", "HSE06 single point with band energies (26 atoms, 18 k-points, bands at 6 k-points, spin-polarised): 12 min on 32 vCPUs (AMD EPYC).", "Together these used 7.7 vCPU-hours."]}}